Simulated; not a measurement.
{"formula": "GeO", "space_group": "P2_12_12_1", "property": "dielectric response", "method": {"name": "r²SCAN perturbation theory, at 0 K", "program": "dft", "known_error": "In our tests against measurements, in r²SCAN, electronic permittivities of main-group and closed-shell compounds were typically 4% too high (65 crystals), and static ones under 20 were 4% off (85, mostly measured at room temperature)."}, "notes": ["In our tests on crystals that have gaps under 1.5 eV and no Pb or Bi, the electronic permittivity was up to 40% off.", "The indices and the reflectance, at normal incidence, hold well below the gap and above the vibrations, and the polarisability is by Clausius and Mossotti's relation. A single permittivity is a mean over directions, and the single index and the reflectance follow from the mean electronic permittivity. The principal indices are listed lowest first, and the birefringence is their spread.", "Tensors have x along a and y in the plane of a and b, and a Born tensor is that of the atom at its site's listed position, with a row for each direction of the field. An element's sites are numbered in the structure's order.", "The listed frequencies are harmonic, at Γ and transverse, with each degenerate set given once. Stability away from Γ wasn't calculated.", "The static permittivity is for a cell that keeps its shape, so it leaves out any part from a piezoelectric strain.", "The remaining notes are on the crystal's structure and ground state.", "The gap in r²SCAN is typically 20 to 30% too narrow, by our tests."], "caution": "Some of these results are doubtful; see the notes after them.", "values": {"static_permittivity": 13.5, "electronic_permittivity": 6.38, "ionic_permittivity": 7.12, "refractive_index": 2.52, "principal_refractive_indices": [2.368, 2.469, 2.724], "birefringence": 0.356, "reflectance_below_the_gap": 0.187, "electronic_polarisability_Å3_per_formula_unit": 4.73, "static_permittivity_tensor": [[11.7, 0, 0], [0, 14.4, 0], [0, 0, 14.4]], "electronic_permittivity_tensor": [[5.61, 0, 0], [0, 7.42, 0], [0, 0, 6.09]], "born_charges_e": [{"site": "Ge1", "mean": 2.66, "tensor": [[2.44, 0.38, -0.53], [-0.37, 2.9, 0.07], [-0.52, -0.55, 2.65]]}, {"site": "Ge2", "mean": 2.81, "tensor": [[2.74, 0.01, 0.23], [-0.08, 2.46, 0.44], [0.07, 0.7, 3.25]]}, {"site": "O1", "mean": -2.78, "tensor": [[-2.88, 1.29, -0.25], [2.2, -2.65, -0.13], [-0.79, -0.01, -2.82]]}, {"site": "O2", "mean": -2.7, "tensor": [[-2.29, -1.61, 0.22], [-1.2, -2.71, 0.45], [0.28, -0.04, -3.08]]}], "infrared_active_frequencies_cm-1": [37, 94, 98, 116, 128, 128, 142, 155, 156, 170, 198, 200, 230, 243, 267, 268, 276, 302, 339, 339, 373, 389, 389, 403, 405, 443, 465, 498, 537, 556, 620, 625, 661], "permittivity_that_each_adds": [0.01, 0.15, 0.17, 0.0, 0.09, 0.0, 0.03, 0.01, 0.18, 0.02, 0.02, 0.18, 0.02, 0.0, 0.07, 0.05, 0.14, 0.58, 0.09, 0.0, 0.0, 0.0, 0.91, 0.07, 1.0, 1.79, 1.31, 0.01, 0.09, 0.07, 0.01, 0.04, 0.0], "other_optical_frequencies_cm-1": [48, 87, 118, 139, 180, 205, 254, 314, 410, 430, 500, 576], "highest_polar_longitudinal_frequency_cm-1": 662}, "measured": ["Measured on GeO (amorphous): refractive index 1.78."], "structure": {"cell": {"a": 4.622, "b": 5.033, "c": 10.605}, "sites": [["Ge", "4a", 0.1152, 0.0017, 0.4859], ["Ge", "4a", 0.2163, 0.7164, 0.7533], ["O", "4a", 0.013, 0.5307, 0.1889], ["O", "4a", 0.2127, 0.6589, 0.9364]], "relaxed_in": "r²SCAN", "starting_structure": "a calculated one from the Alexandria database"}, "ground_state": {"method": "r²SCAN", "program": "dft", "energy_above_hull_meV_per_atom": 190, "magnetic_order": "none"}, "notes_on_the_results": {"notes": ["The k-mesh may be coarse for the vibrations. It wasn't refined further, since a small error in their forces would change the static permittivity by under 4%.", "The least direct gap is only 1.24 eV in r²SCAN, whose gaps are usually too narrow, so the electronic permittivity and the figures that grow with it may be too large. In our tests r²SCAN's ε∞ was 7% above measurement in GaAs, but 29% in Cu₂O, whose band edge has d states.", "Of the 7.12 that the ions add to the mean permittivity, 1.79 comes from the vibration at 443 cm⁻¹ (kinetic energy 84% O and 16% Ge), 1.31 from that at 465 cm⁻¹ (89% O and 11% Ge) and 1.00 from that at 405 cm⁻¹ (89% O and 11% Ge). The lowest vibration that adds 0.1 or more is at 94 cm⁻¹ (85% Ge and 15% O), and adds 0.15. The polar vibrations' mean frequency, weighted by what each adds and taken over inverse squares, is 273 cm⁻¹. That leaves out those under 94 cm⁻¹, which together add only 0.01.", "The lowest optical vibration's kinetic energy is 83% Ge and 17% O, and the highest one's 96% O.", "The remaining notes are on the crystal's structure and ground state.", "Another structure of this formula, one built by analogy with a form of PbO, in space group Pca2_1, whose strongest bonds, judged by their lengths, form layers, lies 47 meV per atom below the crystal."]}, "run_times": {"this_property": ["r²SCAN DFPT Γ-point phonons, permittivity and Born charges with their ground state (16 atoms, 100 k-points, further k-points of its own for the field's response): 11 min on 4 vCPUs (Intel Xeon Platinum 8488C)."]}}